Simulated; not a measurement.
{"formula": "Cs3Nd2SmS6", "space_group": "C2/m", "property": "orbital make-up of the electronic states", "method": {"name": "r²SCAN+rVV10, with Löwdin's projections of the states", "program": "our DFT code", "known_error": "In our tests on 61 crystals, our DFT code and VASP agreed within 0.05 eV on a centre and 1 point on a share nine times in ten, but another choice of orbitals often changes a share by 10 to 60% of itself, and typically moves a centre by 0.1 eV, or by 0.3 for an early metal's d and 0.7 for a metal's p."}, "notes": ["Our DFT code projects the states on free atoms' orbitals, made orthogonal by Löwdin's method, and our own script averages over energy, so counts and shares are approximate.", "A shell's centre is the mean energy of the middle 80% of its filled states, over all its element's atoms, and its marks are the means around their 10% and 90% points. Its count includes its share of the bonds, so a formally empty shell has one too.", "Energies are from the valence-band top, and states are counted down to −17 eV. A shell may have gaps between its marks, so its centre is a mean and needn't be a level. Weight in a distant band can pull a mark far out, and the centre too.", "The shares of the highest filled and the lowest empty state are means over any states that are degenerate with them. Those within 0.3 eV can differ, since a flatter band nearby can outweigh that state.", "The rest of the states lies in shells that aren't named, such as most elements' outer s, or in no orbital, as between the atoms. Most metals' empty p shells aren't projected on, so their neighbours' counts and shares take in part of that weight.", "The empty d shell of Cs isn't projected on, so the other atoms' shares take in part of that weight.", "The d shells of Nd and Sm are wide enough to take in part of the neighbours' states, so their weight in the filled states can be too high.", "These states are calculated without spin–orbit coupling, which would split Cs 5p.", "The remaining notes are on the crystal's structure and ground state.", "Nd and Sm are calculated as trivalent, with their 4f electrons held in the core, so those moments and levels are left out. Their PAW files are pslibrary's, regenerated with an added f projector that was set by agreement with VASP.", "Sm's empty 4f level may really lie below the conduction band, and narrow the gap.", "The gap in r²SCAN+rVV10 is usually too narrow, unless a real 4f level lies inside it."], "values": {"filled_shells": {"Cs 5p": {"electrons_per_atom": 6.0, "centre_eV": -7.79, "lower_mark_eV": -8.3, "upper_mark_eV": -7.5}, "Nd 5d": {"electrons_per_atom": 1.8, "centre_eV": null, "lower_mark_eV": null, "upper_mark_eV": -0.9}, "Sm 5d": {"electrons_per_atom": 1.8, "centre_eV": null, "lower_mark_eV": null, "upper_mark_eV": -0.9}, "S 3p": {"electrons_per_atom": 4.9, "centre_eV": -1.2, "lower_mark_eV": -2.1, "upper_mark_eV": -0.4}}, "shares_within_0.3_eV_of_the_valence_band_top_percent": {"S 3p": 94, "Nd 5d": 1, "Sm 5d": 1, "the rest": 4}, "shares_within_0.3_eV_of_the_conduction_band_bottom_percent": {"Nd 5d": 45, "Sm 5d": 20, "S 3p": 7, "the rest": 28}, "shares_of_the_highest_filled_state_percent": {"S 3p": 98, "the rest": 2}, "shares_of_the_lowest_empty_state_percent": {"Nd 5d": 45, "Sm 5d": 20, "S 3p": 5, "the rest": 30}}, "structure": {"cell": {"a": 7.251, "b": 12.559, "c": 8.409, "beta": 106.71}, "sites": [["Cs", "2a", 0, 0, 0], ["Cs", "4g", 0, 0.3327, 0], ["Nd", "4h", 0, 0.1667, 0.5], ["Sm", "2d", 0, 0.5, 0.5], ["S", "4i", 0.2329, 0, 0.688], ["S", "8j", 0.2276, 0.3351, 0.6879]], "relaxed_in": "r²SCAN+rVV10", "starting_structure": "a calculated one from the Alexandria database"}, "ground_state": {"method": "r²SCAN+rVV10", "program": "our DFT code", "energy_above_hull_meV_per_atom": 2, "magnetic_order_without_4f_moments": "none"}, "notes_on_the_results": {"notes": ["Part of Nd 5d lies far down, among the s bands, which pull its lower mark down to −10.6 eV, and can pull its centre too, which comes out at −2.45 eV, so neither is given as a value.", "Part of Sm 5d lies far down, among the s bands, which pull its lower mark down to −10.7 eV, and can pull its centre too, which comes out at −2.47 eV, so neither is given as a value.", "The highest energy at which Cs 5p holds most of the states is −7.43 eV, and the next band begins 4.70 eV above that."]}, "run_times": {"this_property": ["Our DFT code, r²SCAN+rVV10 single point with density of states (12 atoms, 48 k-points, 567-point k-mesh for the density of states): 52 s on 16 vCPUs (Intel Xeon)."]}}